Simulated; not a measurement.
{"formula": "Pb3O2(SeO3)", "space_group": "Cmc2_1", "property": "Raman spectrum", "method": {"name": "harmonic modes at Γ, from force constants by displacements in r²SCAN+rVV10, and Born charges and Raman tensors by perturbation theory in r²SCAN, with Placzek's formula for a powder's areas at 532 nm and 300 K, off resonance", "program": "The DFT code, with our own scripts for the modes, their symmetries and their areas", "known_error": "In our tests on 40 insulators, half of 110 measured Raman lines were met within 1.4%, and nine in ten within 7%; the line of largest area was the one that is measured strongest in 8 of 10 crystals (whose spectra we took from memory), and no efficiency was set against a measured one."}, "notes": ["Strongest means of largest area. Widths aren't calculated, and a narrow line may stand taller.", "Only a few kinds of bond are examined in naming a mode's motion, so it may also stretch others.", "The vibrations are calculated without spin–orbit coupling, which can shift them with such heavy atoms.", "Stability away from Γ wasn't calculated.", "The remaining notes are on the crystal's structure and ground state.", "The gap in r²SCAN+rVV10 is typically 20 to 30% too narrow, by our tests.", "With spin–orbit coupling a gap in r²SCAN+rVV10 is usually too narrow, so it needn't be nearer the real one than the gap without."], "caution": "Some of these results are doubtful; see the notes after them.", "structure": {"cell": {"a": 10.523, "b": 10.64, "c": 5.728}, "sites": [["Pb", "4a", 0, 0.1182, 0], ["Pb", "8b", 0.2469, 0.1146, 0.4993], ["Se", "4a", 0, 0.3721, 0.5542], ["O", "4a", 0, 0.2198, 0.4664], ["O", "8b", 0.1284, 0.4308, 0.4063], ["O", "8b", 0.134, 0.0026, 0.2364]], "relaxed_in": "r²SCAN+rVV10", "starting_structure": "a measured one from the Crystallography Open Database"}, "values": {"lines_allowed_by_symmetry": 51, "strongest_line_cm-1": 145, "strongest_line_percent_of_area": 25, "strongest_line_efficiency_1e-9_per_cm_per_sr": 510, "total_efficiency_1e-9_per_cm_per_sr": 2000, "lines": [{"frequency_cm-1": 36, "symmetry": "A2", "area_percent_of_strongest": null, "kinetic_energy_and_motion": "Pb 86%"}, {"frequency_cm-1": 43, "symmetry": "B1", "area_percent_of_strongest": null, "kinetic_energy_and_motion": "Pb 93%"}, {"frequency_cm-1": 43, "symmetry": "B2", "area_percent_of_strongest": null, "kinetic_energy_and_motion": "Pb 95%"}, {"frequency_cm-1": 56, "symmetry": "A2", "area_percent_of_strongest": 5, "kinetic_energy_and_motion": "Pb 95%"}, {"frequency_cm-1": 61, "symmetry": "A1", "area_percent_of_strongest": 2, "kinetic_energy_and_motion": "Pb 91%"}, {"frequency_cm-1": 63, "symmetry": "A1", "area_percent_of_strongest": 7, "kinetic_energy_and_motion": "Pb 85%"}, {"frequency_cm-1": 75, "symmetry": "B2", "area_percent_of_strongest": 6, "kinetic_energy_and_motion": "Pb 99%"}, {"frequency_cm-1": 76, "symmetry": "A1", "area_percent_of_strongest": 3, "kinetic_energy_and_motion": "Se 39%, O 32%, Pb 29%; shifts SeO₃ groups"}, {"frequency_cm-1": 78, "symmetry": "B1", "area_percent_of_strongest": 1, "kinetic_energy_and_motion": "Pb 92%"}, {"frequency_cm-1": 87, "symmetry": "A2", "area_percent_of_strongest": 39, "kinetic_energy_and_motion": "O 57%, Pb 35%"}, {"frequency_cm-1": 94, "symmetry": "A2", "area_percent_of_strongest": "<1", "kinetic_energy_and_motion": "Pb 86%"}, {"frequency_cm-1": 95, "symmetry": "B1", "area_percent_of_strongest": "<1", "kinetic_energy_and_motion": "O 45%, Se 38%, Pb 17%; shifts SeO₃ groups"}, {"frequency_cm-1": 98, "symmetry": "A1", "area_percent_of_strongest": 3, "kinetic_energy_and_motion": "Pb 95%"}, {"frequency_cm-1": 101, "symmetry": "B2", "area_percent_of_strongest": "<1", "kinetic_energy_and_motion": "Pb 56%, Se 28%, O 16%"}, {"frequency_cm-1": 105, "symmetry": "A2", "area_percent_of_strongest": "<1", "kinetic_energy_and_motion": "O 48%, Se 29%, Pb 23%; shifts SeO₃ groups"}, {"frequency_cm-1": 108, "symmetry": "B1", "area_percent_of_strongest": "<1", "kinetic_energy_and_motion": "O 74%, Pb 22%; turns SeO₃ groups"}, {"frequency_cm-1": 111, "symmetry": "B2", "area_percent_of_strongest": 2, "kinetic_energy_and_motion": "Se 47%, O 41%; shifts SeO₃ groups"}, {"frequency_cm-1": 114, "symmetry": "A2", "area_percent_of_strongest": "<1", "kinetic_energy_and_motion": "Pb 60%, O 38%"}, {"frequency_cm-1": 123, "symmetry": "B2", "area_percent_of_strongest": 4, "kinetic_energy_and_motion": "Pb 56%, Se 30%"}, {"frequency_cm-1": 125, "symmetry": "A1", "area_percent_of_strongest": 2, "kinetic_energy_and_motion": "Se 55%, O 25%, Pb 20%; shifts SeO₃ groups"}, {"frequency_cm-1": 132, "symmetry": "B2", "area_percent_of_strongest": 5, "kinetic_energy_and_motion": "Pb 87%"}, {"frequency_cm-1": 145, "symmetry": "A1", "area_percent_of_strongest": 100, "kinetic_energy_and_motion": "Pb 65%, O 28%"}, {"frequency_cm-1": 156, "symmetry": "B1", "area_percent_of_strongest": "<1", "kinetic_energy_and_motion": "Pb 75%, O 22%"}, {"frequency_cm-1": 160, "symmetry": "B1", "area_percent_of_strongest": 8, "kinetic_energy_and_motion": "O 79%; turns SeO₃ groups"}, {"frequency_cm-1": 163, "symmetry": "A1", "area_percent_of_strongest": 44, "kinetic_energy_and_motion": "O 69%, Pb 26%"}, {"frequency_cm-1": 171, "symmetry": "A2", "area_percent_of_strongest": 1, "kinetic_energy_and_motion": "O 72%, Se 24%; turns SeO₃ groups"}, {"frequency_cm-1": 180, "symmetry": "B2", "area_percent_of_strongest": 3, "kinetic_energy_and_motion": "O 84%; turns SeO₃ groups"}, {"frequency_cm-1": 242, "symmetry": "A1", "area_percent_of_strongest": 5, "kinetic_energy_and_motion": "O 95%; stretches Pb–O"}, {"frequency_cm-1": 282, "symmetry": "A2", "area_percent_of_strongest": "<1", "kinetic_energy_and_motion": "O 95%; stretches Pb–O"}, {"frequency_cm-1": 284, "symmetry": "B1", "area_percent_of_strongest": 8, "kinetic_energy_and_motion": "O 98%; stretches Pb–O"}, {"frequency_cm-1": 315, "symmetry": "A1", "area_percent_of_strongest": 3, "kinetic_energy_and_motion": "O 88%; bends SeO₃ groups"}, {"frequency_cm-1": 318, "symmetry": "B2", "area_percent_of_strongest": "<1", "kinetic_energy_and_motion": "O 88%; bends SeO₃ groups"}, {"frequency_cm-1": 357, "symmetry": "B1", "area_percent_of_strongest": "<1", "kinetic_energy_and_motion": "O 93%; stretches Pb–O"}, {"frequency_cm-1": 362, "symmetry": "A2", "area_percent_of_strongest": "<1", "kinetic_energy_and_motion": "O 95%; stretches Pb–O"}, {"frequency_cm-1": 373, "symmetry": "B2", "area_percent_of_strongest": "<1", "kinetic_energy_and_motion": "O 96%; stretches Pb–O"}, {"frequency_cm-1": 384, "symmetry": "B1", "area_percent_of_strongest": 2, "kinetic_energy_and_motion": "O 91%; bends SeO₃ groups"}, {"frequency_cm-1": 388, "symmetry": "A1", "area_percent_of_strongest": "<1", "kinetic_energy_and_motion": "O 95%; stretches Pb–O"}, {"frequency_cm-1": 394, "symmetry": "A2", "area_percent_of_strongest": 5, "kinetic_energy_and_motion": "O 93%; bends SeO₃ groups"}, {"frequency_cm-1": 415, "symmetry": "B1", "area_percent_of_strongest": 5, "kinetic_energy_and_motion": "O 95%; stretches Pb–O"}, {"frequency_cm-1": 430, "symmetry": "A1", "area_percent_of_strongest": 12, "kinetic_energy_and_motion": "O 81%, Se 19%; bends SeO₃ groups"}, {"frequency_cm-1": 437, "symmetry": "B2", "area_percent_of_strongest": "<1", "kinetic_energy_and_motion": "O 80%, Se 20%; bends SeO₃ groups"}, {"frequency_cm-1": 440, "symmetry": "B2", "area_percent_of_strongest": 3, "kinetic_energy_and_motion": "O 95%; stretches Pb–O"}, {"frequency_cm-1": 460, "symmetry": "A1", "area_percent_of_strongest": 16, "kinetic_energy_and_motion": "O 95%; stretches Pb–O"}, {"frequency_cm-1": 518, "symmetry": "A2", "area_percent_of_strongest": "<1", "kinetic_energy_and_motion": "O 97%; stretches Pb–O"}, {"frequency_cm-1": 521, "symmetry": "B2", "area_percent_of_strongest": "<1", "kinetic_energy_and_motion": "O 98%; stretches Pb–O"}, {"frequency_cm-1": 671, "symmetry": "A2", "area_percent_of_strongest": 9, "kinetic_energy_and_motion": "O 81%, Se 19%; stretches Se–O antisymmetrically"}, {"frequency_cm-1": 702, "symmetry": "B1", "area_percent_of_strongest": 5, "kinetic_energy_and_motion": "O 82%, Se 18%; stretches Se–O antisymmetrically"}, {"frequency_cm-1": 704, "symmetry": "B2", "area_percent_of_strongest": 2, "kinetic_energy_and_motion": "O 81%, Se 19%; stretches Se–O antisymmetrically"}, {"frequency_cm-1": 705, "symmetry": "A1", "area_percent_of_strongest": 3, "kinetic_energy_and_motion": "O 82%, Se 18%; stretches Se–O antisymmetrically"}, {"frequency_cm-1": 789, "symmetry": "B2", "area_percent_of_strongest": 11, "kinetic_energy_and_motion": "O 90%; stretches Se–O symmetrically"}, {"frequency_cm-1": 789, "symmetry": "A1", "area_percent_of_strongest": 64, "kinetic_energy_and_motion": "O 89%; stretches Se–O symmetrically"}], "optical_modes_by_where_symmetry_allows_them": {"Raman": "12A2", "Raman and infrared": "14A1 + 11B1 + 14B2"}, "mean_electronic_permittivity": 5.04}, "ground_state": {"method": "r²SCAN+rVV10", "program": "dft", "energy_above_hull_meV_per_atom": 0, "magnetic_order": "none"}, "notes_on_the_results": {"notes": ["Its lines under 50 cm⁻¹ aren't counted among the strongest, in the shares or in the efficiencies. They lie close to the laser's own line, and their areas go nearly as the inverse square of an unsure frequency. As calculated, and in percent of the strongest line above 50 cm⁻¹, those areas are under 1 at 36, under 1 at 43 and under 1 at 43 cm⁻¹.", "In the vibration at 145 cm⁻¹, with the largest move of an atom taken as 0.1 Å, the first-order changes of length include −0.02 to +0.07 Å for Pb–O (2.19 to 2.43 Å long, and changing most at 2.43).", "For the three strongest lines above 50 cm⁻¹, the sites with at least 15% of the kinetic energy are: Pb2 (38%) and Pb1 (27%) in the A1 line at 145 cm⁻¹; O1 (52%) and O2 (37%) in the A1 line at 789 cm⁻¹; O1 (38%), O2 (30%) and Pb2 (16%) in the A1 line at 163 cm⁻¹. An element's sites are numbered in the structure's order.", "With a least direct gap of only 3.00 eV in r²SCAN+rVV10, the Raman strengths are rough, and in our test a gap of 1.2 eV gave ZnO the wrong strongest line. They grow fast as a gap narrows, so any error in the gap shows in them, and a laser of 2.33 eV that is near the real gap, or above it, gives other strengths, by resonance.", "Polar modes are given at their transverse frequencies, with only the Raman area that is scattered within about 15 cm⁻¹ of those. Their longitudinal and oblique waves scatter at other frequencies, up to 795 cm⁻¹, and are left out of the lines, the total and the shares."]}, "run_times": {"this_property": ["r²SCAN+rVV10 finite-difference Γ-point phonons with their ground state (18 atoms, 36 k-points): 2.6 min on 16 vCPUs (Intel Xeon).", "r²SCAN DFPT permittivity and Born charges with their ground state (18 atoms, 36 k-points, further k-points of its own for the field's response): 36 s on 16 vCPUs (AMD EPYC).", "r²SCAN DFPT Raman tensors and χ⁽²⁾ with their ground state (18 atoms, 3×3×3 k-mesh, 80-point k-mesh for the density and further k-points of its own for the field's response): 3.5 min on 16 vCPUs (Intel Xeon).", "Together these used 1.8 vCPU-hours."]}}